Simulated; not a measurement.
{"formula": "Sb2S3", "space_group": "Pnma", "property": "the elastic constants, and the bulk, shear and Young's moduli", "method": {"name": "small strains, starting from the crystal as relaxed in AM05", "program": "VASP 6.6.1", "run_in": "AM05", "as_run": ["VASP strained the relaxed crystal, in AM05."], "by_quantity": ["bulk modulus: AM05, Hill's mean"], "in_general": "The cell is strained slightly along each independent direction, its atoms are relaxed, and the elastic constants are read from the stresses, in the ground state's own method and magnetic order. The moduli are Hill's means for a dense polycrystal at 0 K. They say how a perfect crystal gives at first, and nothing of when it yields or breaks. Our DFT code, VASP or ABINIT gives the forces and stresses, and our own scripts fit the constants to them. Outside our DFT code they also relax the atoms, and they correct VASP's stress for its cutoff.", "caveats": ["The moduli of chains, molecules or separate atoms can depend strongly on how dispersion forces are treated. In our tests on seven such crystals, rVV10 multiplied r²SCAN's bulk modulus by 1.0 to 2.1, most in a noble gas and least in those with hydrogen bonds."]}, "notes": ["VASP strained the relaxed crystal, in AM05.", "The moduli of chains, molecules or separate atoms can depend strongly on how dispersion forces are treated. In our tests on seven such crystals, rVV10 multiplied r²SCAN's bulk modulus by 1.0 to 2.1, most in a noble gas and least in those with hydrogen bonds."], "caution": "Some of these results are doubtful; see the notes after them.", "structure": {"cell": {"a": 11.716, "b": 3.826, "c": 11.028}, "sites": [["Sb", "4c", 0.0312, 0.25, 0.1731], ["Sb", "4c", 0.3542, 0.25, 0.968], ["S", "4c", 0.0457, 0.25, 0.6257], ["S", "4c", 0.2036, 0.25, 0.3115], ["S", "4c", 0.3746, 0.25, 0.5573]], "relaxed_in": "AM05", "starting_structure": "a measured one from the Crystallography Open Database"}, "values": {"bulk_modulus_in_GPa": 20, "shear_modulus_in_GPa": 13, "Young's_modulus_in_GPa": 32}, "notes_on_the_results": {"notes": ["Elastic constants in GPa (atoms relaxed under strains of about 1%, x along a and y in the plane of a and b): C₁₁ = 16.6, C₁₂ = 10.1, C₁₃ = 8.0, C₂₂ = 88.2, C₂₃ = 21.0, C₃₃ = 43.6, C₄₄ = 27.2, C₅₅ = 12.9, C₆₆ = 4.7.", "A polycrystal, by Hill's mean: bulk modulus 20.0 GPa, shear modulus 13.1 GPa, Young's modulus 32.3 GPa, Poisson's ratio 0.23. The crystal is so anisotropic that the mean is only a rough guide, since Reuss's and Voigt's bounds put the bulk modulus between 14.9 and 25.2 GPa and the shear modulus between 10.0 and 16.2 GPa."]}, "run_times": {"this_calculation": ["The learned potential PET-OMat, finite-difference Hessian to precondition DFT's relaxation, 7 runs (20 atoms): 9 to 13 s each on 4 vCPUs (Intel Xeon), summing to 78 s.", "VASP, AM05 relaxation in a fixed cell for the elastic constants, 7 runs (20 atoms, 40 k-points): from 4.7 min (3 steps) to 11 min (5 steps) on 32 vCPUs (AMD EPYC), summing to 54 min.", "Together these used 29 vCPU-hours."]}}